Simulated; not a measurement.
{"formula": "CsMgH3", "space_group": "R-3m", "property": "point defect", "of": {"defect": "Cs vacancy", "site": ["Cs", "3a", 0, 0, 0]}, "method": {"name": "r²SCAN supercell at one k-point, searched from several starting structures in PBEsol, corrected for its size, and set against HSE06's band edges", "program": "VASP 6.6.1, with our DFT code for the band edges and the permittivity, and pydefect 0.10.1 for the correction", "known_error": "This sort of defect wasn't checked systematically, but donors' levels deeper than 0.1 eV were 0.4 eV from measured ones on average, and anion vacancies' 0.6 eV, and localised holes were up to 0.8 eV too deep; formation energies were 0.5 eV off for Schottky and Frenkel pairs, nearly all in halides, and a like calculation of neutral oxygen vacancies was 0.8 eV off."}, "notes": ["The remaining notes are on the crystal's structure and ground state.", "The measured crystal that matches it was made under high pressure, and may be only metastable at normal pressure.", "The gap in r²SCAN is typically 20 to 30% too narrow, by our tests."], "caution": "Some of these results are doubtful; see the notes after them.", "structure": {"cell": {"a": 6.232, "c": 22.249}, "sites": [["Cs", "3a", 0, 0, 0], ["Cs", "6c", 0, 0, 0.2132], ["Mg", "3b", 0, 0, 0.5], ["Mg", "6c", 0, 0, 0.3791], ["H", "9e", 0.5, 0, 0], ["H", "18h", 0.1362, 0.8638, 0.5591]], "relaxed_in": "r²SCAN", "starting_structure": "a measured one, of the deuterated compound, from the Crystallography Open Database"}, "values": {"host_band_gap_eV": 3.67, "stable_charges": [0, -1], "further_charges_may_be_stable": true, "transition_levels": [{"charges": "0/-1", "above_valence_band_eV": 1.09, "below_conduction_band_eV": 2.58, "kind": "hole localised at the defect"}], "formation_energy_with_fermi_level_at_valence_band_top_eV": {"0": 2.93, "-1": 4.03}, "formation_energy_with_fermi_level_in_mid_gap_eV": 2.19, "growth_for_these_energies": {"chemical_potentials_from_elements_at_0_K_eV": {"Cs": -0.45}, "in_equilibrium_with": ["elemental Mg", "solid Cs₄Mg₃H₁₀ from the Materials Project"]}, "unpaired_electrons": {"0": 1, "-1": 0}, "capture_of_a_carrier": {"charge_before": 0, "captures": "electron", "zero_phonon_line_eV": 2.58, "relaxation_energy_eV": 2.85, "mean_phonon_energy_meV": null, "huang_rhys_factor": null, "classical_barrier_to_nonradiative_capture_eV": null, "emission_peak_if_radiative_eV": null, "emission_width_at_300_K_eV": null}}, "ground_state": {"method": "r²SCAN", "program": "our DFT code", "energy_above_hull_meV_per_atom": 0, "magnetic_order": "none"}, "notes_on_the_results": {"notes": ["Charges from +1 to −1 were calculated, in a supercell of 60 atoms whose images lie 10.3 Å apart. There, at one mean-value k-point, away from Γ, VASP relaxed six defect structures with PBEsol, and then, with r²SCAN, the best at each charge that the defect held. A relaxation stops, often at its first step in the second functional, once it is predicted to gain under 4 meV more in the first or 8 meV in the second, and that gain is counted. One that runs out of steps may have up to 50 meV left. The size correction (after Kumagai and Oba) uses a static permittivity of 7.9. Of two sites it is on the one that is lowest at a charge of −1, by 0.06 eV in PBEsol. Its other charges were started only there, and on another site its levels may differ.", "Aligned by the mean electrostatic potential, HSE06's valence-band top lies 0.41 eV below r²SCAN's, and its conduction-band bottom 0.02 eV above r²SCAN's, whose gap is 3.25 eV with the supercell's settings. Unless it is said below, a deep level stays put while those edges move, so its depth changes by that edge's shift.", "At the level (0/−1) the hole is localised on the sites of two H that were 2.53 Å apart and have joined into H₂. Its energy is taken from the orbital that it empties, in the distorted cell with that orbital filled, since r²SCAN would spread it out, and moves with the valence-band top from r²SCAN to HSE06. The orbital beside those two H is unlike the valence band's, so a better functional would move the two differently, and the energy is less certain than usual. Zero-point motion, which is large for H, is left out. It isn't known whether the defect can turn positive, since no starting structure put a second hole into the first one's distortion.", "At a charge of −1, its 12 nearest H (at first 3.12 to 3.20 Å away) move about 0.05 Å outwards, and its 6 nearest Mg (at first 3.74 Å away) move about 0.1 Å inwards. At a charge of 0 the defect has the localised hole. Two H that were 2.53 Å apart move by 1.8 and 3.5 Å, and join into H₂ with a bond of 0.76 Å. The unpaired electron lies in and around the two sites that they came from, and the two H have 7% of the part of its orbital that lies within spheres about the atoms.", "By these energies the crystal can't form from H₂ at 1000 K and 1 bar (−0.71 eV for H), so the growth that needs the least of that gas is taken, whether or not it is the best.", "At a charge of 0 the defect can capture an electron from the conduction-band bottom, which frees 2.58 eV. The atoms then rearrange, by 5.0 amu^½ Å in mass-weighted distance, and give 2.85 eV to phonons, which is more than that, so it gives off no light. Of that relaxation, 0.22 eV is the correction for the cell's size, mostly for the ions' polarisation beyond it. The motion and its forces are only those within the cell. An atom moves by 1.5 Å or more, so that distance is too long if a like site lies nearer. By the forces that set off that motion, the phonons' mean energy is 38 meV, and so the Huang–Rhys factor is 75. The two states' parabolas cross 0.01 eV up, which is the classical barrier to capture without light. Any error in HSE06's gap passes into these energies. One pair of parabolas doesn't describe so long a move, so the phonons' energy, the Huang–Rhys factor and the barrier can't be trusted. In our tests in GaN, this method's emission peaks were 0.15 to 0.9 eV too low.", "By this method a hole also traps itself in the perfect crystal, by 0.42 eV, so no more than the rest of its depth binds it to the defect.", "HSE06 often makes so wide a gap too narrow, by a few tenths of an eV or, in the widest, by over 2 eV, so levels may lie further from one edge or both than is given, and one just inside the true gap may be missed. The edges' error also passes into the formation energies of charged states, and of those with a shallow or localised carrier.", "Another form of this crystal is 3 meV per atom lower, so this one may be unstable to a distortion that this supercell can't hold."]}, "run_times": {"this_property": ["Our DFT code, r²SCAN single point (15 atoms, 49 k-points): 6 s on 4 vCPUs (Intel Xeon).", "Our DFT code, HSE06 single point with band energies (15 atoms, 25 k-points, bands at 2 k-points): 21 s on 16 vCPUs (AMD EPYC).", "Our DFT code, r²SCAN single point with band energies (15 atoms, 108 k-points, bands at 4 k-points): 10 s on 4 vCPUs (Intel Xeon).", "Our DFT code, r²SCAN DFPT Γ-point phonons, permittivity and Born charges with their ground state (15 atoms, 49 k-points, further k-points of its own for the field's response): 17 s on 16 vCPUs (AMD EPYC).", "pydefect, finite-size charge corrections, 18 runs: 2 to 4 s each on 4 vCPUs (Intel Xeon), summing to 44 s.", "Its runs, timed or not, include those on the perfect crystal, and any on an element, but not those behind its hull of competing phases."]}}